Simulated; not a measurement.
{"series": "Hf(N(CH3)2)2* → Hf(N(CH3)2)* + N(CH3)2*, on the clean faces of conductors", "what_changes": "the face", "about": "These values are gathered from the members' own records, and the series may have further members that aren't given here. A pair of members is compared in the methods that have both. The methods disagree on it if two put it in opposite orders, each by more than any stated margin, and it's otherwise too close to tell if one is within that margin. Signs are counted likewise. A percentage is null where the mean size is within the margin. Agreement between methods doesn't show that they're right.", "quantities": [{"quantity": "the reaction's energy, in eV", "methods_and_checks": ["Plane-wave PAW DFT. rev-vdW-DF2 made the structures and vibrations, from starts that learned potentials proposed, and r²SCAN+rVV10, optB88-vdW and RPBE are single points on those structures. optB88-vdW is close kin to rev-vdW-DF2, so their agreement shows little, and RPBE has no dispersion, so it binds large fragments too weakly. A star marks what is adsorbed. Each fragment is alone in its cell on a clean face, where a film that grows is crowded and rough. Energies are electronic, with no zero-point energy unless they say so. Against 9 binding energies of H, O and small molecules on Ru, Rh and Ir, derived from measurements, the mean absolute error was 0.33 eV (29% of the mean size) in rev-vdW-DF2, 0.49 (43%) in r²SCAN+rVV10, 0.33 (29%) in optB88-vdW and 0.29 (25%) in RPBE. In rev-vdW-DF2, all of them were too strong. RPBE's error is mostly that of NH₃ and two alkanes, which it binds too weakly or not at all. In rev-vdW-DF2, 7 differences between them of over 0.2 eV (0.61 on average) were 25% off, and 100% had the right sign. So rev-vdW-DF2 missed our pass mark (0.2 eV and 25%, with differences under 50% off and 85% right in sign). Trends between faces are barely tested. No measured case had a halogen, a precursor or a large ligand, or was on Mo or a compound. In all 26 whole reactions that were checked against tabulated enthalpies (of metal halides, carbonyls and RuO₄), all four methods put the way from the gaseous precursor to the film too far uphill, by a mean 1.6 to 1.9 eV a molecule (47% to 57% of the mean size). Their spread doesn't show this error, and how it's shared among the steps is unknown."], "members": [{"member": "HfN(100)", "rev-vdW-DF2": 1.29, "r²SCAN+rVV10": 1.23, "optB88-vdW": 1.25, "RPBE": 0.97}, {"member": "HfSi(210)", "rev-vdW-DF2": 1.06, "r²SCAN+rVV10": 1.24, "optB88-vdW": 1.05, "RPBE": 0.94}], "agreement": {"margin": 0.05, "all methods but RPBE": {"on_each_member's_sign": {"agree": 2, "disagree": 0}, "on_each_pair's_order": {"agree": 0, "disagree": 0, "too_close_to_tell": 1}}, "all methods": {"on_each_member's_sign": {"agree": 2, "disagree": 0}, "on_each_pair's_order": {"agree": 0, "disagree": 0, "too_close_to_tell": 1}}, "r²SCAN+rVV10 against rev-vdW-DF2": {"on_each_member's_sign": {"agree": 2, "disagree": 0}, "on_each_pair's_order": {"agree": 0, "disagree": 0, "too_close_to_tell": 1}, "mean_difference": 0.06, "mean_absolute_difference_as_percent_of_the_mean_size": 10.2, "mean_absolute_difference_in_changes_between_members_as_percent_of_their_mean_size": 104.3}, "optB88-vdW against rev-vdW-DF2": {"on_each_member's_sign": {"agree": 2, "disagree": 0}, "on_each_pair's_order": {"agree": 1, "disagree": 0}, "mean_difference": -0.025, "mean_absolute_difference_as_percent_of_the_mean_size": 2.1, "mean_absolute_difference_in_changes_between_members_as_percent_of_their_mean_size": 13.0}, "RPBE against rev-vdW-DF2": {"on_each_member's_sign": {"agree": 2, "disagree": 0}, "on_each_pair's_order": {"agree": 0, "disagree": 0, "too_close_to_tell": 1}, "mean_difference": -0.22, "mean_absolute_difference_as_percent_of_the_mean_size": 18.7, "mean_absolute_difference_in_changes_between_members_as_percent_of_their_mean_size": 87.0}}}, {"quantity": "the barrier, as the rise from the reactants to the highest of them, the top and the products, in eV", "methods_and_checks": ["Plane-wave PAW DFT. rev-vdW-DF2 made the structures and vibrations, from starts that learned potentials proposed, and r²SCAN+rVV10, optB88-vdW and RPBE are single points on those structures. optB88-vdW is close kin to rev-vdW-DF2, so their agreement shows little, and RPBE has no dispersion, so it binds large fragments too weakly. A star marks what is adsorbed. Each fragment is alone in its cell on a clean face, where a film that grows is crowded and rough. Energies are electronic, with no zero-point energy unless they say so. Against 15 barriers of small molecules on Ru, Rh, Ir and NiAl, derived from measurements (three are those of functionals that match molecular beams, one of them RPBE), the mean absolute error was 0.41 eV (46% of the mean size) in rev-vdW-DF2, 0.50 (55%) in r²SCAN+rVV10, 0.35 (39%) in optB88-vdW and 0.16 (18%) in RPBE. On average rev-vdW-DF2 put the 7 from the gas 0.56 eV (77%) too low, the 5 splittings on the surface 0.29 eV (31%) too low and the 3 recombinations 0.28 eV (22%) too high. In rev-vdW-DF2, 29 differences between them of over 0.2 eV (0.87 on average) were 58% off, and 86% had the right sign. So rev-vdW-DF2 missed our pass mark (0.2 eV and 25%, with differences under 50% off and 85% right in sign). RPBE met it. Trends between faces are barely tested. No measured case had a halogen, a precursor or a large ligand, or was on Mo or a silicide. In all 26 whole reactions that were checked against tabulated enthalpies (of metal halides, carbonyls and RuO₄), all four methods put the way from the gaseous precursor to the film too far uphill, by a mean 1.6 to 1.9 eV a molecule (47% to 57% of the mean size). Their spread doesn't show this error, and how it's shared among the steps is unknown."], "members": [{"member": "HfN(100)", "rev-vdW-DF2": 1.51, "r²SCAN+rVV10": 1.59, "optB88-vdW": 1.49, "RPBE": 1.49}, {"member": "HfSi(210)", "note": "On a rigid slab the saddle has no imaginary mode, so its lowest one is left out of the rates.", "rev-vdW-DF2": 1.49, "r²SCAN+rVV10": 1.72, "optB88-vdW": 1.43, "RPBE": 1.42}], "agreement": {"margin": 0.05, "all methods but RPBE": {"on_each_member's_sign": {"agree": 2, "disagree": 0}, "on_each_pair's_order": {"agree": 0, "disagree": 1}}, "all methods": {"on_each_member's_sign": {"agree": 2, "disagree": 0}, "on_each_pair's_order": {"agree": 0, "disagree": 1}}, "r²SCAN+rVV10 against rev-vdW-DF2": {"on_each_member's_sign": {"agree": 2, "disagree": 0}, "on_each_pair's_order": {"agree": 0, "disagree": 0, "too_close_to_tell": 1}, "mean_difference": 0.155, "mean_absolute_difference_as_percent_of_the_mean_size": 10.3, "mean_absolute_difference_in_changes_between_members_as_percent_of_their_mean_size": null}, "optB88-vdW against rev-vdW-DF2": {"on_each_member's_sign": {"agree": 2, "disagree": 0}, "on_each_pair's_order": {"agree": 0, "disagree": 0, "too_close_to_tell": 1}, "mean_difference": -0.04, "mean_absolute_difference_as_percent_of_the_mean_size": 2.7, "mean_absolute_difference_in_changes_between_members_as_percent_of_their_mean_size": null}, "RPBE against rev-vdW-DF2": {"on_each_member's_sign": {"agree": 2, "disagree": 0}, "on_each_pair's_order": {"agree": 0, "disagree": 0, "too_close_to_tell": 1}, "mean_difference": -0.045, "mean_absolute_difference_as_percent_of_the_mean_size": 3.0, "mean_absolute_difference_in_changes_between_members_as_percent_of_their_mean_size": null}}}]}